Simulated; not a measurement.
{"formula": "CaGa2S4", "space_group": "Fddd", "property": "point defect", "of": {"defect": "S on Ga's site", "site": ["Ga", "32h", 0.1243, 0.2617, 0.7507]}, "method": {"name": "r²SCAN supercell at one k-point, searched from several starting structures in PBEsol, corrected for its size, and set against HSE06's band edges", "program": "VASP 6.6.1, with our DFT code for the band edges and the permittivity, and pydefect 0.10.1 for the correction", "known_error": "This sort of defect wasn't checked systematically, but donors' levels deeper than 0.1 eV were 0.4 eV from measured ones on average, and anion vacancies' 0.6 eV, and localised holes were up to 0.8 eV too deep; formation energies were 0.5 eV off for Schottky and Frenkel pairs, nearly all in halides, and a like calculation of neutral oxygen vacancies was 0.8 eV off."}, "notes": ["The remaining notes are on the crystal's structure and ground state.", "The gap in r²SCAN is typically 20 to 30% too narrow, by our tests."], "caution": "Some of these results are doubtful; see the notes after them.", "structure": {"origin_choice": 2, "cell": {"a": 12.15, "b": 20.129, "c": 20.23}, "sites": [["Ca", "8a", 0.125, 0.125, 0.125], ["Ca", "8b", 0.125, 0.125, 0.625], ["Ca", "16g", 0.125, 0.125, 0.3728], ["Ga", "32h", 0.0861, 0.3043, 0.2498], ["Ga", "32h", 0.1243, 0.2617, 0.7507], ["S", "32h", 0.0008, 0.3439, 0.4986], ["S", "32h", 0.0015, 0.2502, 0.6653], ["S", "32h", 0.0014, 0.0002, 0.9147], ["S", "32h", 0.0158, 0.0814, 0.7512]], "relaxed_in": "r²SCAN", "starting_structure": "a calculated one from the Materials Project"}, "values": {"host_band_gap_eV": 3.95, "stable_charges": [2, 1, 0, -1, -2, -3], "transition_levels": [{"charges": "+2/+1", "above_valence_band_eV": 0.49, "below_conduction_band_eV": 3.46}, {"charges": "+1/0", "above_valence_band_eV": null, "below_conduction_band_eV": null}, {"charges": "0/-1", "above_valence_band_eV": 1.97, "below_conduction_band_eV": 1.99, "kind": "hole localised at the defect"}, {"charges": "-1/-2", "above_valence_band_eV": 2.45, "below_conduction_band_eV": 1.5}, {"charges": "-2/-3", "above_valence_band_eV": 2.56, "below_conduction_band_eV": 1.39}], "formation_energy_with_fermi_level_at_valence_band_top_eV": {"+3": 0.85, "+2": 0.51, "+1": 0.99, "0": 2.18, "-1": 4.15, "-2": 6.59, "-3": 9.15}, "formation_energy_with_fermi_level_in_mid_gap_eV": 2.17, "growth_for_these_energies": {"favours_the_defect": "most", "chemical_potentials_from_elements_at_0_K_eV": {"S": 0.0, "Ga": -2.16}, "in_equilibrium_with": ["elemental S", "solid CaS from the Materials Project"]}, "opposite_growth": {"chemical_potentials_from_elements_at_0_K_eV": {"S": -1.2, "Ga": -0.35}, "in_equilibrium_with": ["solid CaS from the Materials Project", "solid GaS from the Materials Project"], "adds_to_formation_energy_eV": 3.01}, "unpaired_electrons": {"+2": 1, "+1": 0, "0": 1, "-1": 0, "-2": 1, "-3": 0}, "capture_of_a_carrier": {"charge_before": 0, "captures": "electron", "zero_phonon_line_eV": 1.98, "relaxation_energy_eV": 0.52, "mean_phonon_energy_meV": 27, "huang_rhys_factor": 19.4, "classical_barrier_to_nonradiative_capture_eV": 1.04, "emission_peak_if_radiative_eV": 1.47, "emission_width_at_300_K_eV": 0.4}}, "ground_state": {"method": "r²SCAN", "program": "our DFT code", "energy_above_hull_meV_per_atom": 0, "magnetic_order": "none"}, "notes_on_the_results": {"notes": ["Charges from +3 to −3 were calculated, in a supercell of 56 atoms whose images lie 11.8 Å apart. There, at one mean-value k-point, away from Γ, VASP relaxed 29 defect structures with PBEsol, and then, with r²SCAN, the best at each charge that the defect held. A relaxation stops, often at its first step in the second functional, once it is predicted to gain under 4 meV more in the first or 8 meV in the second, and that gain is counted. One that runs out of steps may have up to 50 meV left. The size correction (after Kumagai and Oba) uses a static permittivity of 8.9 to 11.3 by axis. Of two sites it is on the one that is lowest at a charge of +3, by 0.06 eV in PBEsol. Its other charges were started only there, and on another site its levels may differ.", "Aligned by the mean electrostatic potential, HSE06's valence-band top lies 0.39 eV below r²SCAN's, and its conduction-band bottom 0.34 eV above r²SCAN's, whose gap is 3.22 eV with the supercell's settings. Unless it is said below, a deep level stays put while those edges move, so its depth changes by that edge's shift.", "The level (+1/0) isn't settled, since if the localised hole comes out too deep, it comes out too near the valence band. The crossing (+1/−1) doesn't depend on that, and lies 1.58 eV above the valence-band top. At the level (0/−1) the hole is localised on a pair of S that were 3.32 Å apart. Its energy is taken from the orbital that it empties, in the distorted cell with that orbital filled, since r²SCAN would spread it out, and moves with the valence-band top from r²SCAN to HSE06.", "At a charge of +2, with one unpaired electron and 60% of the atoms' spin on one S, it has 3 S at 2.06 to 2.10 Å, where Ga had 4 S at 2.25 to 2.30 Å (of which 1 S is now 2.87 Å away). At a charge of +1, it has 3 S at 2.11 to 2.15 Å, where Ga had 4 S at 2.25 to 2.30 Å (of which 1 S is now 2.81 Å away). At a charge of −1, it has 3 S at 2.10 to 2.43 Å, where Ga had 4 S at 2.25 to 2.30 Å (of which 1 S is now 3.32 Å away), and lies 0.7 Å off the site. At a charge of −2, with one unpaired electron and 83% of the atoms' spin on three S, it has 1 S at 1.98 Å, where Ga had 4 S at 2.25 to 2.30 Å (of which 3 S are now 3.16 to 4.12 Å away), and lies 2.4 Å off the site. At a charge of −3, it has 1 S at 2.05 Å, where Ga had 4 S at 2.25 to 2.30 Å (of which 3 S are now 3.68 to 4.13 Å away), and lies 2.5 Å off the site, and one S atom has moved 1.4 Å away from the defect's site. At a charge of 0 the defect has the localised hole. It is shared by two S, which close from 3.32 to 2.92 Å and hold 35% and 32% of its orbital. Another bond of 2.30 Å, between two S, shortens by 0.22 Å.", "At a charge of +3 it or the atoms near it can rearrange, but the best such structure that was found misses being stable by 0.34 eV where it comes nearest: it has 4 S at 2.00 to 2.12 Å, where Ga had 4 S at 2.25 to 2.30 Å.", "At a charge of 0 the defect can capture an electron from the conduction-band bottom, which frees 1.98 eV. The atoms then move, by 4.5 amu^½ Å in mass-weighted distance, and give 0.52 eV to phonons, so the emission peaks at 1.47 eV. Of that relaxation, 0.17 eV is the correction for the cell's size, mostly for the ions' polarisation beyond it. The motion and its forces are only those within the cell. By the forces that set off that motion, the phonons' mean energy is 27 meV, and so the Huang–Rhys factor is 19. That makes the band 0.28 eV wide at half its height in the cold, and 0.40 eV at 300 K. The two states' parabolas cross 1.0 eV up, which is the classical barrier to capture without light. Any error in HSE06's gap passes into these energies. Stiff modes rule the phonons' mean energy, so the Huang–Rhys factor is a lower bound. The electron is taken from its band's edge, though by this method it first traps itself in this crystal, by perhaps 0.17 eV, which would lower the zero-phonon line by as much. In our tests in GaN, this method's emission peaks were 0.15 to 0.9 eV too low.", "These numbers aren't settled, and are only for information. Counted from the valence-band top, the runs put the level (+1/0) at 1.19 eV.", "With the Fermi level less than 0.90 eV below the conduction-band bottom its energy is below zero, so it would form until it had pushed the Fermi level back.", "The size correction reaches 1.7 eV, so the energy at a charge of +3 and −3 is less sure. The charge −2 is stable by only 0.05 eV, which is within this method's error, so it may not be stable at all. At a charge of −2 and −3 it has moved so far that it is really an interstitial beside a vacancy. Only the nearest neighbours are listed, so longer bonds may be left out. HSE06 often makes so wide a gap too narrow, by a few tenths of an eV or, in the widest, by over 2 eV, so levels may lie further from one edge or both than is given, and one just inside the true gap may be missed. The edges' error also passes into the formation energies of charged states, and of those with a shallow or localised carrier."]}, "run_times": {"this_property": ["Our DFT code, r²SCAN single point (56 atoms, 2×2×2 k-mesh): 32 s on 4 vCPUs (AMD EPYC).", "Our DFT code, HSE06 single point with band energies (56 atoms, 4 k-points, bands at 4 k-points): 9.2 min on 32 vCPUs (AMD EPYC).", "Our DFT code, r²SCAN single point with band energies (56 atoms, 3×3×3 k-mesh, bands at 4 k-points): 23 s on 16 vCPUs (AMD EPYC).", "Our DFT code, r²SCAN DFPT Γ-point phonons, permittivity and Born charges with their ground state (56 atoms, 2×2×2 k-mesh, further k-points of its own for the field's response): 4.0 min on 16 vCPUs (AMD EPYC).", "pydefect, finite-size charge corrections, 39 runs: 2 to 3 s each on 4 vCPUs, summing to 88 s.", "Its runs, timed or not, include those on the perfect crystal, and any on an element, but not those behind its hull of competing phases."]}}